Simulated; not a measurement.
{"formula": "TlBaPS4", "space_group": "P2_1/m", "property": "spin–orbit splittings at the band edges", "method": {"name": "r²SCAN with spin–orbit coupling", "program": "dft", "known_error": "In our tests on 11 semiconductors with no atom heavier than tellurium, r²SCAN's split-off energies were typically 5% under the measured ones (in Carrier and Wei, arXiv:cond-mat/0403409), while its gaps are usually too narrow, and its spin splittings have had only one test against measurement (Sakano et al., arXiv:1205.3005)."}, "notes": ["The bands, and so the gap, were made self-consistent with spin–orbit coupling, with no atom moved.", "The crystal has an inversion, which with time reversal keeps every level twofold, so no band's spins are split.", "Coordinates of k are in the reciprocal axes of the conventional cell.", "The remaining notes are on the crystal's structure and ground state.", "The gap in r²SCAN+rVV10 is typically 20 to 30% too narrow, by our tests."], "structure": {"cell": {"a": 6.616, "b": 6.679, "c": 8.879, "beta": 107.82}, "sites": [["Tl", "2e", 0.2028, 0.25, 0.4203], ["Ba", "2e", 0.2769, 0.25, 0.9652], ["P", "2e", 0.6781, 0.25, 0.7761], ["S", "2e", 0.8183, 0.25, 0.0202], ["S", "2e", 0.8927, 0.25, 0.6559], ["S", "4f", 0.5155, 0.5044, 0.2777]], "relaxed_in": "r²SCAN+rVV10", "starting_structure": "a calculated one from the Alexandria database"}, "values": {"r²SCAN_gap_without_the_coupling_eV": 2.39, "r²SCAN_gap_with_the_coupling_eV": 2.32, "valence_top_at": "zone-boundary point k = (0.5, 0, 0)", "conduction_bottom_at": "zone-boundary point k = (0.5, 0, −0.5)", "valence_spin_splitting_meV": 0, "valence_spin_splitting_coefficient_α_eV_Å": 0, "conduction_spin_splitting_meV": 0, "conduction_spin_splitting_coefficient_α_eV_Å": 0}, "ground_state": {"method": "r²SCAN+rVV10", "program": "dft", "energy_above_hull_meV_per_atom": 0, "magnetic_order": "none"}, "notes_on_the_results": {"notes": ["Without the coupling, neither edge is a threefold level that lies clear of the other bands, so no split-off energy is given."]}, "run_times": {"this_property": ["r²SCAN single point, 2 runs (14 atoms): 8 s (24 k-points) and 20 s (96 k-points) on 4 vCPUs (Intel Xeon).", "r²SCAN single point with band energies, 2 runs (14 atoms, 24 k-points): 6 s (bands at 42 k-points) and 8 s (bands at 85 k-points) on 16 vCPUs (AMD EPYC).", "r²SCAN+SOC single point with band energies (14 atoms, 24 k-points, with a search for the band edges over many further k-points): 14 s on 16 vCPUs (AMD EPYC).", "Together these used 9.3 vCPU-minutes."]}}